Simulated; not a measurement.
{"fragment": "SiCl3", "formula": "SiCl3", "covered_by": "P*, 16 in the cell, or 10.2 a nm²", "face": "IrSi(011)", "about": "Part of a network of reactions for the thermal atomic layer deposition of IrSi on itself. The slab was cut from the crystal at rev-vdW-DF2's lattice (a = 5.556, b = 3.295, c = 6.265 Å), and is 7.4 Å thick, with its lowest 50% of atoms held and Si outermost. In rev-vdW-DF2 it had the lowest surface energy, by only 1 to 3%, of 38 endings of 9 low-index faces that aren't polar, each in its smallest cell, at chemical potentials midway between those of the film's equilibria with its two neighbouring solids. In rev-vdW-DF2's tests of this slab with Cl, CO and an adatom, a finer k-mesh than the energies' moved an energy of adsorption by up to 0.03 eV (1.6%), and more held layers by 0.07 eV (4.1%), where the percentages are of those energies' mean size.", "method": "Plane-wave PAW DFT in our DFT code. rev-vdW-DF2 made the structures and vibrations, from starts that learned potentials proposed, and r²SCAN+rVV10, optB88-vdW and RPBE are single points on those structures. optB88-vdW is close kin to rev-vdW-DF2, so their agreement shows little. RPBE has no dispersion, so it binds large fragments too weakly, to the slab and to each other. A star marks what is adsorbed. Energies are electronic, with no zero-point energy unless they say so. PET-MAD ran with D3 dispersion. The slab is Ir48Si48, with its lowest 48 atoms held, in a cell of 1.57 nm² by 27.5 Å, with a dipole correction. Its k-mesh is 2×2 shifted for structures and 2×2 shifted for energies, which are extrapolated from a Gaussian smearing of 0.2 eV. Each energy had a search for lower electronic states. rev-vdW-DF2's also tested for a magnet, and the other methods have spin only where it found one. In a bond or a structure the slab's atoms are marked (s) and the layer's (l), and z is from the slab's highest atom under the layer alone. Atoms count as bonded within 1.22 times the sum of their covalent radii plus 0.1 Å, and hollows of different stacking aren't told apart. Wavenumbers are with the slab held still, so by the reduced mass the stretch of a bond to one of its atoms is too low, by up to about half where that atom is much the lighter. The layer is held still too, so the stretch of a heavy atom's bond to one of its light atoms can be several times too low. The layer serves as the surface. Its atoms stay near their places in the lowest arrangement found in which all touch the slab, and none of the slab's moves by over about 1.8 Å. Each energy is taken against that layer alone. Whatever the equation names is added to the whole layer. Whether such a layer would form, or last at a process's temperature, isn't tested here.", "the_layer_alone_in_rev-vdW-DF2": {"copies_by_their_bonds": {"P to 2 Ir": 8, "P to 1 Si": 8}, "contacts_of_bonding_length_between_copies": {"P–P": 16}}, "known_errors": ["Against 9 binding energies of H, O and small molecules on Ru, Rh and Ir, derived from measurements, the mean absolute error was 0.33 eV (29% of the mean size) in rev-vdW-DF2, 0.49 (43%) in r²SCAN+rVV10, 0.33 (29%) in optB88-vdW and 0.29 (25%) in RPBE. In rev-vdW-DF2, all of them were too strong. RPBE's error is mostly that of NH₃ and two alkanes, which it binds too weakly or not at all. In rev-vdW-DF2, 7 differences between them of over 0.2 eV (0.61 on average) were 25% off, and 100% had the right sign. So rev-vdW-DF2 missed our pass mark (0.2 eV and 25%, with differences under 50% off and 85% right in sign). Trends between faces are barely tested. No measured case had a halogen, a precursor or a large ligand, or was on Mo or a compound.", "That check is of clean faces. Among spectators only two values were checked, water's binding among O on Ru and CO's barrier to burning among O on Rh (with 0.44 of a layer, against the measured 0.5), and the mean absolute error was 0.18 eV (20% of the mean size) in rev-vdW-DF2, 0.33 (37%) in r²SCAN+rVV10, 0.18 (21%) in optB88-vdW and 0.27 (30%) in RPBE. These are too few for a pass.", "A lower arrangement may exist. A fragment that is no step's reactant has seldom had such a start.", "Of 161 random states and tops on covered faces, a search twice as long from another seed found one lower by over 0.1 eV for 29 (18%), by 1.12 eV at most, and only a higher one for 25. It found one for 1 of the 2 that had none.", "In 14 random cases with no spin in the narrower cells, VASP's r²SCAN+rVV10 gave the saddles' heights over their two ends within 0.008 eV of this program's on average (1.0% of their mean size), and 0.04 eV at worst."], "search": "The learned potential PET-MAD relaxed 112 starts, and then 64 changes to the lowest. Another learned potential relaxed the lowest again, with more starts. DFT relaxed 5 of the proposed structures.", "reaction": "3 HCl(g) + SiH4(g) → SiCl3* + 3.5 H2(g)", "its_energy_eV": {"covered": {"rev-vdW-DF2": -3.01, "r²SCAN+rVV10": -3.14, "optB88-vdW": -3.19, "RPBE": -1.89, "range": "1.30 eV, 46% of their mean size (0.18 eV without RPBE)", "signs": "agree"}, "clean": {"rev-vdW-DF2": -3.93, "r²SCAN+rVV10": -4.22, "optB88-vdW": -3.97, "RPBE": -2.68}}, "rise_from_the_clean_face_eV": {"rev-vdW-DF2": 0.92, "r²SCAN+rVV10": 1.08, "optB88-vdW": 0.78, "RPBE": 0.79, "range": "0.30 eV, 34% of their mean size (0.30 eV without RPBE)", "signs": "agree"}, "in_rev-vdW-DF2": {"bonded": "Si to 1 P", "bonded_on_the_clean_face": "Si to 1 Ir; Cl to 1 Si", "bonds_to_the_slab_Å": {"Si2–P(l)": [2.27]}, "own_bonds_Å": {"Cl1–Si2": 2.06, "Si2–Cl3": 2.06, "Si2–Cl4": 2.07}, "bader_charge_e": 0.29, "bader_charges_e": {"Cl1": -0.72, "Si2": 2.47, "Cl3": -0.73, "Cl4": -0.73}, "work_function_eV": {"the_layer_alone": 4.91, "with_it": 5.14}, "wavenumbers_cm-1": "28 42 46 93 109 116 167 185 284 479 530 548", "structure_Å": "Cl1 0.00 0.00 5.50; Si2 0.02 -1.15 3.79; Cl3 1.77 -2.25 3.89; Cl4 -1.65 -2.35 3.90; P(l) -0.08 0.36 2.10"}, "doubts": ["Some of these results are doubtful; see the notes after them."], "notes_on_the_results": {"doubts": ["SiCl3* moves an atom of the slab or the layer by 1.2 Å, so it doesn't simply lie on the face as that was cut.", "In rev-vdW-DF2 1 of 5 starts of SiCl3* didn't stay as they were. The lowest of those became SiCl2* + Cl*, 0.13 eV below the given state, which may be short-lived.", "In rev-vdW-DF2 1 of 5 starts of SiCl3* on the clean face didn't stay as they were. The lowest of those became SiCl2* + Cl*, 0.47 eV below the given state, which may be short-lived."]}, "run_times": ["a search for a fragment's layers with the learned potential PET-MAD (124 atoms): 3,946 s on 16 vCPUs (AMD EPYC).", "anneals by molecular dynamics, and relaxations with a learned potential, and not DFT (112 atoms): 99 s on one shared H100.", "relaxations with a learned potential, and not DFT, 2 runs (112 to 116 atoms): 1 to 13 s each on one shared H100.", "rev-vdW-DF2 relaxation of a slab in our DFT code, 10 runs (112 to 116 atoms): 118 to 485 s each on 16 vCPUs (AMD EPYC, Intel Xeon).", "rev-vdW-DF2 single point on a slab in our DFT code, with a search for lower electronic states, 4 runs (112 to 116 atoms): 51 to 1,640 s each on 16 vCPUs (AMD EPYC, Intel Xeon).", "a search for a fragment's poses with the learned potential PET-MAD (116 atoms): 361 s on 16 vCPUs (Intel Xeon).", "r²SCAN+rVV10 single point on a slab in our DFT code, with a search for lower electronic states, 2 runs (112 to 116 atoms): 167 to 442 s each on 16 vCPUs (AMD EPYC, Intel Xeon).", "optB88-vdW single point on a slab in our DFT code, with a search for lower electronic states, 2 runs (112 to 116 atoms): 97 to 99 s each on 16 vCPUs (Intel Xeon).", "RPBE single point on a slab in our DFT code, with a search for lower electronic states, 2 runs (112 to 116 atoms): 40 to 42 s each on 16 vCPUs (AMD EPYC).", "rev-vdW-DF2 force constants of an adsorbate by finite differences in our DFT code (116 atoms): 551 s on 16 vCPUs (AMD EPYC)."]}